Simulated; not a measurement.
{"formula": "Ni3As", "space_group": "Cmcm", "property": "electric field gradients and quadrupole couplings", "method": {"name": "r²SCAN", "program": "our DFT code", "known_error": "In our tests on 74 crystals, none a known magnet or with a U, 83 quadrupole couplings lay typically 10% from the measured ones, but small ones can be far off, and in four salts with nearly degenerate d orbitals Fe's Mössbauer splittings were mostly 1.6 to 3 times too large."}, "notes": ["The gradients are for atoms at rest. Vzz is the tensor's principal value of largest size. A coupling is the size of eQVzz/h, for the isotope's tabulated quadrupole moment Q (Stone, IAEA, INDC(NDS)-0833, 2021). A site's number counts its element's sites in the structure's order.", "The gradients are those of the magnetic state, whose order, uneven filling of the orbitals or slight distortion can give a site a gradient or an asymmetry that the structure's symmetry forbids. Where it makes a site's atoms differ, the largest is given. An NQR line leaves out the hyperfine field of that order, which would split it."], "caution": "Some of these results are doubtful; see the notes after them.", "structure": {"cell": {"a": 3.542, "b": 15.044, "c": 3.555}, "sites": [["Ni", "4c", 0, 0.0576, 0.25], ["Ni", "4c", 0, 0.4403, 0.25], ["Ni", "4c", 0, 0.8111, 0.25], ["As", "4c", 0, 0.6595, 0.25]], "relaxed_in": "r²SCAN", "starting_structure": "a guess, made by putting other elements into another crystal's structure, and relaxing or resizing it with learned potentials"}, "values": {"sites": {"Ni1": {"Vzz_1e21_V_per_m2": -1.95, "asymmetry": 0.31, "isotope": "61Ni", "quadrupole_coupling_size_MHz": 7.65, "highest_NQR_line_MHz": 3.88}, "Ni2": {"Vzz_1e21_V_per_m2": -2.47, "asymmetry": 0.57, "isotope": "61Ni", "quadrupole_coupling_size_MHz": 9.68, "highest_NQR_line_MHz": 5.09}, "Ni3": {"Vzz_1e21_V_per_m2": -2.13, "asymmetry": 0.4, "isotope": "61Ni", "quadrupole_coupling_size_MHz": 8.36, "highest_NQR_line_MHz": 4.29}, "As": {"Vzz_1e21_V_per_m2": -7.95, "asymmetry": 0.01, "Vzz_axis": "along b (towards a neighbouring Ni)", "isotope": "75As", "quadrupole_coupling_size_MHz": 59.8, "highest_NQR_line_MHz": 29.9}}}, "ground_state": {"method": "r²SCAN", "program": "our DFT code", "energy_above_hull_meV_per_atom": 40, "magnetic_order": "ferromagnetic", "kind_of_order_is_decided_in_this_method": false}, "notes_on_the_results": {"notes": ["By Löwdin's projections, As's p orbital along the axis of Vzz holds 1.33 electrons, and the two across it 1.25 each on average. These counts move charge from anions to cations, so they compare only between sites with like neighbours, and to about 0.03 electron. In our tests an imbalance of under 0.2 electron followed the gradient poorly.", "The gradient at Ni1, Ni2 and Ni3 is less sure than the known error says. In our repeats of gradients over 0.3 × 10²¹ V/m² that passed our other checks, our DFT code's and VASP's sizes differed by over a quarter at 17 of 48 sites of Ni and 12 of 44 of Ir, against 4% of all others.", "At Ni1, Ni2 and Ni3, a coarser mesh of k-points may change the gradient by up to a quarter, or by 0.04 × 10²¹ V/m² where it is small.", "The remaining notes are on the crystal's structure and ground state.", "Another structure of this formula, one built by analogy with a form of Ni₃P, in space group I-4, lies 8 meV per atom below the crystal.", "The magnetic order is undecided, since the lowest states are too close to rank with confidence. DFT often gives a metal weak moments that the real one lacks, so this one's may not be real."]}, "run_times": {"this_property": ["Our DFT code, r²SCAN single point with electric field gradients, 2 runs (8 atoms, spin-polarised): 98 s (1,944 k-points) and 1.9 min (4,320 k-points) on 16 vCPUs (AMD EPYC).", "Our DFT code, r²SCAN single point (8 atoms, 1,050 k-points, spin-polarised): 53 s on 16 vCPUs (AMD EPYC).", "Together these used 71 vCPU-minutes."]}}